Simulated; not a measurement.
{"series": "Be on B's site in different crystals", "what_changes": "the host, in order of its band gap", "about": "These values are gathered from the members' own records, and the series may have further members that aren't given here. A pair of members is compared in the methods that have both. The methods disagree on it if two put it in opposite orders, each by more than any stated margin, and it's otherwise too close to tell if one is within that margin. Signs are counted likewise. A percentage is null where the mean size is within the margin. Agreement between methods doesn't show that they're right.", "quantities": [{"quantity": "the donor level, at which it stops being positive, in eV below the conduction-band bottom", "methods_and_checks": ["Each member is one guest atom in a supercell at one k-point, corrected for the cell's size, and usually by a larger cell in r²SCAN, which in narrow gaps has four. With VASP its structures were searched for in PBEsol and relaxed in r²SCAN, with rVV10 where that is named. The hybrids HSE06 and DD-RSH-CAM, in our DFT code, start mainly from those and from each other's, and r²SCAN's levels are set against HSE06's band edges, so the three aren't independent. Spin–orbit coupling is left out. Where an element has several sites, members may be on different ones. A value that isn't settled is left out, and the members' own records have further doubts. On 104 measured levels r²SCAN was 14% of the gap off on average, which passed our mark. It missed on 3d metals on a site and in Ge. On 105 measured levels HSE06 was 13% of the gap off on average, which passed our mark. It missed on 3d metals on a site, on interstitials and in Ge. On 98 measured levels DD-RSH-CAM was 16% of the gap off on average, which passed our mark. It missed on 3d metals on a site, on interstitials, in Ge, on single acceptors, on interstitial hydrogen and on 3d metals. The tests of the method as it's run here weren't blind: the calculation, and our rules for which values count, were refined after results on those cases had been seen, though nothing was fitted to them. In earlier blind tests against measurement, all three passed our mark on hydrogen and missed it on single donors, and r²SCAN passed it on 3d metals and missed it on single acceptors. A level in the gap is never negative, so the tally of signs says nothing here."], "members": [{"member": "BAs (F-43m)", "note": "None was found in r²SCAN and HSE06. It isn't settled in DD-RSH-CAM."}, {"member": "BP (F-43m)", "note": "None was found in r²SCAN. It isn't settled in HSE06 and DD-RSH-CAM."}, {"member": "Al7BN8 (Cm)", "note": "None is counted, though there may be one, in r²SCAN and HSE06.", "DD-RSH-CAM": 5.89}, {"member": "BN (P6_3/mmc)", "note": "None is counted, though there may be one, in r²SCAN+rVV10 and HSE06.", "DD-RSH-CAM": 6.34}, {"member": "BN (F-43m)", "note": "None is counted, though there may be one, in each method."}]}, {"quantity": "the acceptor level, at which it turns negative, in eV above the valence-band top", "methods_and_checks": ["Each member is one guest atom in a supercell at one k-point, corrected for the cell's size, and usually by a larger cell in r²SCAN, which in narrow gaps has four. With VASP its structures were searched for in PBEsol and relaxed in r²SCAN, with rVV10 where that is named. The hybrids HSE06 and DD-RSH-CAM, in our DFT code, start mainly from those and from each other's, and r²SCAN's levels are set against HSE06's band edges, so the three aren't independent. Spin–orbit coupling is left out. Where an element has several sites, members may be on different ones. A value that isn't settled is left out, and the members' own records have further doubts. On 104 measured levels r²SCAN was 14% of the gap off on average, which passed our mark. It missed on 3d metals on a site and in Ge. On 105 measured levels HSE06 was 13% of the gap off on average, which passed our mark. It missed on 3d metals on a site, on interstitials and in Ge. On 98 measured levels DD-RSH-CAM was 16% of the gap off on average, which passed our mark. It missed on 3d metals on a site, on interstitials, in Ge, on single acceptors, on interstitial hydrogen and on 3d metals. The tests of the method as it's run here weren't blind: the calculation, and our rules for which values count, were refined after results on those cases had been seen, though nothing was fitted to them. In earlier blind tests against measurement, all three passed our mark on hydrogen and missed it on single donors, and r²SCAN passed it on 3d metals and missed it on single acceptors. A level in the gap is never negative, so the tally of signs says nothing here."], "members": [{"member": "BAs (F-43m)", "note": "A hydrogen-like model gives it in r²SCAN. A spread carrier makes it less sure in HSE06. It isn't settled in DD-RSH-CAM.", "r²SCAN": 0.07, "HSE06": 0.24}, {"member": "BP (F-43m)", "note": "It is probably shallower than is given in r²SCAN. It isn't settled in HSE06 and DD-RSH-CAM.", "r²SCAN": 0.21}, {"member": "Al7BN8 (Cm)", "note": "It rests on a trapped carrier's orbital in r²SCAN.", "r²SCAN": 1.06, "HSE06": 0.76, "DD-RSH-CAM": 1.49}, {"member": "BN (P6_3/mmc)", "note": "It rests on a trapped carrier's orbital in r²SCAN+rVV10.", "r²SCAN+rVV10": 1.24, "HSE06": 0.82, "DD-RSH-CAM": 1.49}, {"member": "BN (F-43m)", "note": "It rests on a trapped carrier's orbital in r²SCAN. A spread carrier makes it less sure in HSE06.", "r²SCAN": 0.62, "HSE06": 0.47, "DD-RSH-CAM": 0.61}], "agreement": {"margin": 0.05, "all methods": {"on_each_member's_sign": {"agree": 4, "disagree": 0}, "on_each_pair's_order": {"agree": 4, "disagree": 0, "too_close_to_tell": 1}}, "HSE06 against r²SCAN": {"on_each_member's_sign": {"agree": 3, "disagree": 0}, "on_each_pair's_order": {"agree": 3, "disagree": 0}, "mean_difference": -0.0933, "mean_absolute_difference_as_percent_of_the_mean_size": 35.4, "mean_absolute_difference_in_changes_between_members_as_percent_of_their_mean_size": 47.5}, "DD-RSH-CAM against r²SCAN": {"on_each_member's_sign": {"agree": 2, "disagree": 0}, "on_each_pair's_order": {"agree": 1, "disagree": 0}, "mean_difference": 0.21, "mean_absolute_difference_as_percent_of_the_mean_size": 26.2, "mean_absolute_difference_in_changes_between_members_as_percent_of_their_mean_size": 100.0}}}, {"quantity": "formation energy from the elements at 0 K, with the Fermi level in mid-gap, in eV", "methods_and_checks": ["The guest comes from its element at 0 K, and any atom that it replaces returns to its own, so no compound limits their chemical potentials. The Fermi level is in the middle of HSE06's gap, and each method has its own lowest charge there. The elements have r²SCAN's structures and magnetic orders in each method, but for weak moments and moves worth under 0.05 eV, and any change that r²SCAN found in a larger supercell is added in each. Unless it's noted otherwise, the r²SCAN and rev-vdW-DF2 values are VASP's, shifted by our DFT code's difference from it on single points in r²SCAN. The HSE06 value comes from the same code and supercells as its levels, with no dispersion forces. The rev-vdW-DF2 value comes from single points in VASP on r²SCAN's structures and spins, at each charge within 0.5 eV of the lowest in r²SCAN. HSE06's and rev-vdW-DF2's formation energies haven't been checked against measurements."], "members": [{"member": "BAs (F-43m)", "r²SCAN": -0.07, "HSE06": -0.09, "rev-vdW-DF2": -0.14}, {"member": "BP (F-43m)", "r²SCAN": 1.02, "rev-vdW-DF2": 0.82}, {"member": "Al7BN8 (Cm)", "r²SCAN": -1.04, "HSE06": -1.01, "rev-vdW-DF2": -0.93}, {"member": "BN (P6_3/mmc)", "r²SCAN+rVV10": 1.86, "HSE06": 1.89, "rev-vdW-DF2": 1.81}, {"member": "BN (F-43m)", "r²SCAN": 0.49, "HSE06": 0.49, "rev-vdW-DF2": 0.49}], "agreement": {"margin": 0.1, "all methods": {"on_each_member's_sign": {"agree": 4, "disagree": 0, "too_close_to_tell": 1}, "on_each_pair's_order": {"agree": 9, "disagree": 0}}, "r²SCAN against rev-vdW-DF2": {"on_each_member's_sign": {"agree": 3, "disagree": 0, "too_close_to_tell": 1}, "on_each_pair's_order": {"agree": 6, "disagree": 0}, "mean_difference": 0.04, "mean_absolute_difference_as_percent_of_the_mean_size": 16.0, "mean_absolute_difference_in_changes_between_members_as_percent_of_their_mean_size": 17.0}, "HSE06 against rev-vdW-DF2": {"on_each_member's_sign": {"agree": 3, "disagree": 0, "too_close_to_tell": 1}, "on_each_pair's_order": {"agree": 6, "disagree": 0}, "mean_difference": 0.0125, "mean_absolute_difference_as_percent_of_the_mean_size": 6.2, "mean_absolute_difference_in_changes_between_members_as_percent_of_their_mean_size": 6.0}}}]}